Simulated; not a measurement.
{"material": "amorphous SiO₂/largely crystalline HfO₂ with an oxide layer of 50% Mo and 50% Tm", "family": "dipole layers between amorphous silica and largely crystalline hafnia", "design": {"dopant": "Mo", "codopant": "Tm", "share": 50}, "added_cations_1e14_per_cm2": {"Mo": 3.63, "Tm": 3.63}, "method": "Learned potentials made this structure. NEP89 quenched the two films, and PET-MAD relaxed them, and then, with every mass set to 25 u, melted the middle of the stack at 5000 K, held it at 3200 K for 4.5 ps, cooled it to 1400 K in 9 ps and then to 100 K, and relaxed it. r²SCAN in our DFT code at 500 eV (PAW, Γ point, dipole correction) then relaxed it for up to 12 steps, towards 0.12 eV/Å. Atoms tagged 0 stayed where the potentials put them, and those tagged 2 moved as one body. The undoped stacks' and crystalline oxides' values were calculated beforehand in our DFT code, with the same PAW files. A threshold shift is the vacuum step of a blank, which is the same stack with a layer of HfO₂, less this stack's. The learned potential is poor for open 4f shells, so it melted Lu in place of Tm, and only the DFT relaxation tells the two apart. There Tm is trivalent, with its 4f electrons held in the core, so their levels are left out of the gap.", "check_against_measurements": "This method missed its check: for six elements, differences between mean shifts were 0.32 V off, where 0.25 was allowed and predicting no change gives 0.44. That supports a large change's direction, and not its size. The other quantities are unchecked. No measured shift was compared for Mo. No measured shift was compared for Tm.", "limits": "There is no silicon channel, gate metal or fixed charge, and the layer was put at the interface by hand. The potentials have no explicit long-range electrostatics. PET-MAD's energies favour large dipoles more than r²SCAN's do, so it probably exaggerates differences between layers. The slab's free faces can set its gap. The melt's height is fixed by an assumed volume for each oxide, which the added thickness mostly repeats.", "note": "This is one small glass. Its step scatters from glass to glass by 0.6 to 1.2 V, depending on the layer, so only the mean of many is a prediction. A state's shares are as our DFT code divides it among the atoms, and another division would give other shares.", "caution": "Some of these results are doubtful; see the notes after them.", "zero_of_the_shifts": "The blank only adds HfO₂ to HfO₂, which should shift nothing, yet its vacuum step lies 0.26 ± 0.05 V from that of the stack with no layer, for an unknown cause. So the zero of these shifts is unsure by about that much, and those from the blank were mostly more negative than the measured ones. This layer's mean shift is negative from the blank and positive from the stack with no layer, so the calculation doesn't show which way it moves a threshold.", "threshold_shift_of_all_cells_V": {"mean": -0.023, "standard_error": 0.073, "cells": 126, "mean_from_the_stack_with_no_layer": 0.239}, "r2SCAN": {"vacuum_step_hafnia_less_silica_eV": -1.358, "slab_gap_eV": 2.628, "highest_filled_state_shares": {"O": 0.95, "Si": 0.0, "Hf": 0.05, "Tm": 0.0, "Mo": 0.0}, "lowest_empty_state_shares": {"O": 0.38, "Si": 0.0, "Hf": 0.05, "Tm": 0.0, "Mo": 0.56}, "threshold_shift_V": 0.351, "largest_force_left_eV_per_angstrom": 0.036, "dopants": {"Mo": {"effective_coordination_number": 4.29, "oxygen_bond_angstrom": 1.8, "share_of_its_oxygens_on_Si": 0.22, "share_of_its_oxygens_on_Hf": 0.5}, "Tm": {"effective_coordination_number": 5.63, "oxygen_bond_angstrom": 2.259, "share_of_its_oxygens_on_Si": 0.19, "share_of_its_oxygens_on_Hf": 0.71}}, "Si_O_Si_bridges": 44, "oxygens_on_one_Si": 8, "O_O_bonds": 0}, "structure_from_the_learned_potentials": {"cell_angstrom": [10.5, 10.5, 30.0], "elements": "O Si O Si O O O O O O Si O Si O O O O Si O Si O O O Si O O Si O O O O Si Si Si O O Si O Si O O O O O O O Si Si Si O Si O Si Si O Si O O O O Si O Si Si O O O O O O Si O O Hf O O Hf Hf Hf Hf O Hf O O Hf O Hf Hf Hf Hf O Hf O O O Hf O O Hf Hf O O O O O O O O O O O Hf Hf O O O O O Hf O Hf Hf O Hf Hf O O O Hf O O O O O O O Hf O O O O O O O Tm O O O Mo Mo O Tm Mo O O O O O Tm O O O Tm Mo O O O O O O", "tags": "01110011101001001010010001100110000011100011000111010000011110111111101121121222211212222111122112211222212212121121222121121112222112111112121111111111111111111111111111", "positions_angstrom": [[3.092, 1.121, 7.601], [8.193, 8.573, 10.687], [5.286, 5.546, 9.859], [3.5, 7.708, 12.64], [2.183, 6.984, 5.81], [3.866, 6.94, 7.85], [1.696, 2.346, 9.434], [9.567, 8.238, 9.867], [0.473, 1.739, 11.642], [9.058, 6.115, 8.519], [2.576, 10.087, 11.098], [5.565, 9.463, 7.443], [1.804, 0.98, 8.566], [0.36, 6.243, 10.662], [3.583, 2.873, 5.787], [0.832, 9.074, 6.448], [3.522, 0.885, 11.417], [8.568, 6.41, 7.009], [2.021, 10.224, 9.585], [7.041, 9.083, 8.004], [3.903, 4.361, 8.084], [7.584, 7.312, 11.526], [1.005, 6.893, 8.121], [4.42, 4.039, 6.57], [9.868, 6.897, 6.119], [2.473, 6.45, 12.444], [4.912, 1.605, 11.779], [9.535, 0.22, 5.44], [8.294, 2.97, 8.07], [8.351, 1.594, 10.414], [3.356, 8.702, 11.358], [8.001, 0.454, 5.973], [0.483, 0.132, 6.175], [3.167, 1.306, 5.996], [6.786, 10.088, 5.235], [8.024, 4.979, 6.386], [1.783, 5.678, 11.193], [6.203, 5.085, 12.225], [6.487, 6.642, 12.517], [7.524, 7.674, 7.251], [7.779, 2.079, 5.794], [0.487, 0.898, 7.622], [7.052, 8.94, 9.59], [2.477, 3.384, 18.815], [7.997, 10.326, 7.502], [5.934, 3.531, 6.776], [3.774, 6.914, 6.206], [8.491, 3.017, 9.664], [0.807, 2.951, 10.643], [1.411, 10.048, 12.218], [7.532, 3.424, 6.718], [4.987, 3.075, 11.091], [3.947, 5.738, 8.957], [5.308, 9.598, 5.846], [4.627, 8.132, 5.494], [0.841, 7.464, 6.598], [4.285, 0.281, 5.428], [7.337, 3.988, 10.204], [3.21, 8.357, 14.09], [8.388, 9.831, 11.69], [7.757, 0.84, 11.726], [4.343, 5.45, 5.742], [10.29, 6.872, 9.286], [5.92, 4.383, 10.804], [9.959, 3.586, 10.017], [3.665, 6.66, 16.141], [1.617, 4.098, 11.461], [2.755, 5.916, 9.957], [6.157, 0.675, 11.394], [1.712, 0.873, 5.363], [3.254, 8.183, 15.706], [5.016, 1.713, 13.431], [3.678, 3.198, 22.758], [9.497, 10.429, 20.666], [2.338, 1.471, 21.143], [8.878, 8.444, 24.713], [4.047, 0.201, 17.683], [10.175, 3.193, 24.341], [2.264, 8.446, 23.24], [4.927, 3.194, 24.342], [6.399, 10.194, 22.951], [7.864, 9.522, 17.228], [9.057, 4.43, 13.47], [8.928, 6.693, 22.755], [2.969, 10.074, 20.587], [8.878, 1.446, 24.713], [10.175, 6.693, 24.341], [10.176, 10.192, 24.342], [7.512, 1.444, 23.237], [0.696, 0.024, 16.203], [2.382, 8.224, 21.179], [3.316, 3.161, 20.599], [10.072, 6.921, 14.264], [8.927, 10.192, 22.755], [3.629, 8.446, 24.716], [7.853, 6.93, 20.153], [4.825, 8.792, 20.589], [3.629, 4.95, 24.717], [2.263, 4.947, 23.241], [3.82, 6.876, 20.653], [5.212, 3.589, 20.215], [0.82, 4.944, 24.763], [3.629, 1.447, 24.715], [8.879, 4.945, 24.714], [1.15, 6.696, 22.952], [7.726, 8.709, 21.129], [8.929, 3.194, 22.754], [6.072, 8.443, 24.761], [9.634, 7.025, 19.315], [6.4, 3.193, 22.952], [1.971, 1.03, 17.459], [4.926, 10.193, 24.342], [0.661, 2.513, 18.236], [7.568, 5.742, 18.349], [6.071, 1.443, 24.764], [9.919, 9.337, 17.16], [1.15, 3.194, 22.954], [1.15, 10.196, 22.953], [7.513, 4.944, 23.237], [7.643, 1.325, 21.089], [2.262, 1.445, 23.241], [9.742, 5.456, 17.851], [0.691, 4.066, 17.035], [7.512, 8.444, 23.238], [6.33, 10.024, 19.964], [2.946, 9.411, 18.698], [5.678, 6.188, 19.913], [3.678, 10.195, 22.757], [4.926, 6.693, 24.341], [6.399, 6.693, 22.95], [3.679, 6.696, 22.757], [9.988, 1.659, 16.722], [10.023, 0.276, 14.374], [0.821, 8.444, 24.765], [8.336, 10.256, 19.124], [6.065, 10.457, 17.981], [8.653, 3.089, 20.563], [7.74, 4.928, 20.965], [9.933, 4.05, 19.263], [0.821, 1.443, 24.765], [0.712, 9.751, 20.075], [6.071, 4.942, 24.763], [2.776, 4.998, 21.127], [0.804, 6.505, 17.329], [2.528, 5.251, 17.424], [1.89, 8.826, 16.318], [0.555, 2.634, 13.967], [4.462, 0.787, 19.689], [6.045, 1.619, 14.975], [0.856, 0.967, 13.37], [5.141, 4.763, 17.623], [9.087, 2.511, 14.813], [6.202, 4.511, 19.011], [4.744, 1.583, 16.159], [6.844, 8.264, 18.801], [7.342, 7.908, 16.3], [8.793, 5.0, 16.074], [7.179, 6.611, 13.993], [5.698, 7.179, 17.27], [7.217, 0.407, 15.588], [5.078, 7.375, 12.611], [10.141, 1.754, 20.077], [1.099, 8.201, 18.543], [8.797, 5.836, 14.46], [2.93, 6.681, 18.916], [7.91, 1.592, 13.158], [2.108, 0.606, 14.572], [6.882, 3.104, 15.247], [7.377, 3.151, 18.886], [4.479, 9.033, 16.442]]}, "structure_after_r2SCAN": {"cell_angstrom": [10.5, 10.5, 30.0], "elements": "O Si O Si O O O O O O Si O Si O O O O Si O Si O O O Si O O Si O O O O Si Si Si O O Si O Si O O O O O O O Si Si Si O Si O Si Si O Si O O O O Si O Si Si O O O O O O Si O O Hf O O Hf Hf Hf Hf O Hf O O Hf O Hf Hf Hf Hf O Hf O O O Hf O O Hf Hf O O O O O O O O O O O Hf Hf O O O O O Hf O Hf Hf O Hf Hf O O O Hf O O O O O O O Hf O O O O O O O Tm O O O Mo Mo O Tm Mo O O O O O Tm O O O Tm Mo O O O O O O", "tags": "01110011101001001010010001100110000011100011000111010000011110111111101121121222211212222111122112211222212212121121222121121112222112111112121111111111111111111111111111", "positions_angstrom": [[3.092, 1.121, 7.601], [8.195, 8.594, 10.678], [5.312, 5.566, 9.822], [3.458, 7.752, 12.628], [2.183, 6.984, 5.81], [3.866, 6.94, 7.85], [1.71, 2.349, 9.432], [9.567, 8.242, 9.861], [0.436, 1.79, 11.646], [9.058, 6.115, 8.519], [2.566, 10.128, 11.094], [5.565, 9.463, 7.443], [1.804, 0.98, 8.566], [0.366, 6.253, 10.658], [3.583, 2.873, 5.787], [0.832, 9.074, 6.448], [3.539, 0.916, 11.354], [8.568, 6.41, 7.009], [1.992, 10.227, 9.583], [7.041, 9.083, 8.004], [3.903, 4.361, 8.084], [7.568, 7.338, 11.51], [1.005, 6.893, 8.121], [4.42, 4.039, 6.57], [9.868, 6.897, 6.119], [2.448, 6.475, 12.458], [4.925, 1.635, 11.732], [9.535, 0.22, 5.44], [8.294, 2.97, 8.07], [8.367, 1.621, 10.387], [3.304, 8.72, 11.333], [8.001, 0.454, 5.973], [0.483, 0.132, 6.175], [3.167, 1.306, 5.996], [6.786, 10.088, 5.235], [8.024, 4.979, 6.386], [1.785, 5.693, 11.198], [6.177, 5.132, 12.211], [6.449, 6.695, 12.492], [7.524, 7.674, 7.251], [7.779, 2.079, 5.794], [0.487, 0.898, 7.622], [7.05, 8.956, 9.587], [2.302, 3.559, 18.787], [7.997, 10.326, 7.502], [5.934, 3.531, 6.776], [3.774, 6.914, 6.206], [8.509, 3.05, 9.659], [0.816, 2.968, 10.631], [1.439, 10.139, 12.249], [7.532, 3.424, 6.718], [5.014, 3.102, 11.042], [3.947, 5.738, 8.957], [5.308, 9.598, 5.846], [4.627, 8.132, 5.494], [0.841, 7.464, 6.598], [4.285, 0.281, 5.428], [7.38, 4.041, 10.219], [3.163, 8.448, 14.054], [8.396, 9.858, 11.67], [7.76, 0.867, 11.691], [4.343, 5.45, 5.742], [10.288, 6.875, 9.284], [5.943, 4.419, 10.786], [9.984, 3.613, 9.978], [3.543, 6.811, 16.134], [1.633, 4.111, 11.453], [2.776, 5.924, 9.977], [6.164, 0.696, 11.35], [1.712, 0.873, 5.363], [3.149, 8.326, 15.679], [4.989, 1.767, 13.38], [3.488, 3.383, 22.73], [9.329, 10.594, 20.642], [2.178, 1.655, 21.11], [8.688, 8.63, 24.684], [3.912, 0.351, 17.637], [9.985, 3.378, 24.312], [2.074, 8.631, 23.212], [4.737, 3.379, 24.314], [6.209, 10.379, 22.922], [7.741, 9.667, 17.207], [9.022, 4.522, 13.497], [8.738, 6.878, 22.727], [2.808, 10.26, 20.543], [8.688, 1.632, 24.684], [9.985, 6.878, 24.312], [9.986, 10.378, 24.313], [7.322, 1.629, 23.209], [0.586, 0.146, 16.203], [2.195, 8.402, 21.13], [3.126, 3.363, 20.575], [10.025, 7.025, 14.282], [8.737, 10.378, 22.727], [3.439, 8.632, 24.688], [7.671, 7.098, 20.13], [4.656, 8.962, 20.573], [3.439, 5.136, 24.688], [2.073, 5.132, 23.213], [3.645, 7.06, 20.62], [5.026, 3.764, 20.221], [0.63, 5.129, 24.735], [3.439, 1.632, 24.687], [8.689, 5.13, 24.685], [0.96, 6.881, 22.924], [7.542, 8.877, 21.111], [8.739, 3.379, 22.726], [5.882, 8.628, 24.732], [9.459, 7.18, 19.309], [6.21, 3.378, 22.924], [1.846, 1.196, 17.439], [4.736, 10.378, 24.314], [0.496, 2.664, 18.212], [7.384, 5.905, 18.331], [5.881, 1.629, 24.735], [9.81, 9.48, 17.17], [0.96, 3.379, 22.925], [0.96, 10.381, 22.924], [7.323, 5.129, 23.209], [7.464, 1.502, 21.059], [2.072, 1.63, 23.213], [9.577, 5.621, 17.853], [0.497, 4.209, 17.01], [7.322, 8.63, 23.209], [6.168, 10.191, 19.923], [2.8, 9.571, 18.667], [5.492, 6.369, 19.864], [3.488, 10.38, 22.729], [4.736, 6.878, 24.313], [6.209, 6.878, 22.922], [3.489, 6.882, 22.728], [9.868, 1.779, 16.69], [9.986, 0.378, 14.355], [0.631, 8.629, 24.736], [8.188, 10.41, 19.103], [5.931, 10.607, 17.938], [8.481, 3.26, 20.532], [7.543, 5.095, 20.941], [9.774, 4.21, 19.251], [0.631, 1.628, 24.736], [0.549, 9.952, 20.042], [5.881, 5.128, 24.734], [2.576, 5.188, 21.106], [0.638, 6.655, 17.321], [2.364, 5.394, 17.369], [1.77, 8.949, 16.277], [0.547, 2.731, 13.96], [4.316, 0.945, 19.635], [5.975, 1.724, 14.951], [0.86, 1.056, 13.39], [4.949, 4.884, 17.625], [9.044, 2.582, 14.73], [6.024, 4.663, 19.009], [4.672, 1.733, 16.13], [6.694, 8.43, 18.779], [7.217, 8.055, 16.296], [8.628, 5.203, 16.084], [7.121, 6.722, 13.972], [5.578, 7.284, 17.274], [7.148, 0.508, 15.545], [5.035, 7.418, 12.583], [9.958, 1.918, 20.049], [0.959, 8.333, 18.561], [8.733, 5.952, 14.451], [2.768, 6.834, 18.884], [7.9, 1.646, 13.1], [2.088, 0.709, 14.617], [6.838, 3.203, 15.167], [7.21, 3.315, 18.864], [4.353, 9.189, 16.411]]}, "notes_on_the_results": {"known_limit": "Where our DFT code holds a lanthanide's 4f shell in the core, it uses pslibrary's PAW files with an added f projector. That projector was set by agreement with VASP, so a repeat in VASP isn't wholly independent. "}, "run_times": ["melt and quench of 2 cells with the learned potential PET-MAD, 64 runs (170 atoms): 2,460 to 6,256 s each on 4 vCPUs (AMD EPYC, Intel Xeon).", "r²SCAN relaxation in our DFT code, 127 runs (170 atoms): 142 to 1,276 s each on 16 vCPUs (AMD EPYC, Intel Xeon).", "HSE06 single point in our DFT code, 4 runs (170 atoms): 620 to 1,234 s each on 16 vCPUs (AMD EPYC, Intel Xeon)."]}